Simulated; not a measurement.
{"title": "As (adatom) + Si (top layer) → As (top layer) + Si (adatom), on Si(001)-2×1, strained by +3.0% in its plane, with its path", "sort": "an adatom's exchange into the top layer", "process": "epitaxy on Si from the vapour, or its doping, pretreatment or contamination", "equation": "As (adatom) + Si (top layer) → As (top layer) + Si (adatom)", "surface": "Si(001)-2×1, strained by +3.0% in its plane: rows of dimers, eight to a cell. It is clean. Before the step it holds one adatom, in the lowest place that was found outside the top layer. The displaced atom ends wherever the lowest path that was found leaves it, which needn't be its own lowest place.", "series": [{"series": "an adatom's exchange into the top layer, as the strain changes (dopant: As; crystal: Si; face: (001)-2×1; cover: none)", "what_changes": "the strain", "here": "strained by +3.0% in its plane"}, {"series": "an adatom's exchange into the top layer, as the dopant changes (crystal: Si; face: (001)-2×1; cover: none; strain: strained by +3.0% in its plane)", "what_changes": "the dopant", "here": "As"}], "method": {"slab": "The slab has 7 atomic layers, and was built, before its strain, at the bulk's r²SCAN+rVV10 lattice constants. Its lowest two layers are held, as is the underside's ending of H. The top's reconstruction and cover were chosen, and weren't tested against others. For this record DFT relaxed all but the 64 held atoms of the slab's 145 (Si₁₁₂AsH₃₂), in a periodic cell of 15.84 by 15.84 Å at 90° (2.51 nm²) that is 22.5 Å high.", "dft": "Plane-wave PAW DFT in our DFT code, with a cutoff of 510 eV (around which the plane waves fade out), the single k-point (0.25, 0.25), Gaussian smearing of 0.02 eV and a dipole correction. Structures were converged on r²SCAN+rVV10's own forces, to 0.03 eV/Å unless a doubt says otherwise, by our optimiser, in which a learned potential only chooses the next point. Each energy is then a single point with a search for lower electronic states, magnetic ones included. The values in HSE06-D3(BJ), rev-vdW-DF2 and RPBE are such single points on r²SCAN+rVV10's structures, and not those methods' own minima or saddles. RPBE has no dispersion term, so can put a state that dispersion binds, as it does a large adsorbed molecule, far too high.", "search": "Paths were searched with the potential PET-MAD (PET-MAD-S 1.6, learned from r²SCAN without spin), with D3(BJ) added. It relaxed 32 chains of images to 8 given ends, and found 31 paths, repeats included. 3 of the lowest paths were then tried in DFT. The record gives one that runs downhill from the gas if there is one, and otherwise the lowest, preferring those without side reactions. Each saddle has a negative curvature in DFT, and was followed down on both sides. A lower path, or another reaction altogether, may exist.", "zero_point_terms": "They are harmonic, from the vibrations of 6 atoms at and around the reacting bonds, with all the others held. Each is for r²SCAN+rVV10's own states, and needn't suit a method whose value is between others. "}, "known_errors": ["This sort of step hasn't been checked against measurements. Where 17 of our saddles' energies from the gas were set against experiments, mostly for small molecules on silicon and metals, r²SCAN+rVV10 was off by 0.38 eV on average (70% of their mean size), and too low in 16. On the same structures the error was 0.30 eV (55%) in rev-vdW-DF2, 0.28 eV (51%) in RPBE.", "In 94 random steps of this kind, a second search with two to four times the tries found a path more than 0.1 eV lower, or one with no barrier, in 6, where barriers averaged 1.0 eV. Six slower ones hadn't ended, and neither search can find a mechanism that wasn't among its routes.", "On our structures, mostly of non-metals, VASP's single points repeated 133 of r²SCAN+rVV10's barriers to 0.008 eV on average (1% of their mean size), and 159 reaction energies to 0.012 eV (1%). A finer k-mesh moved such values by under 0.01 eV on average (under 1%), and by 0.17 eV at most.", "Energies are electronic ones, extrapolated to no smearing, with no zero-point, thermal or entropy terms and no spin–orbit coupling. They hold for this slab and coverage, and the slab's size wasn't varied for this case."], "doubts": ["Some of these results are doubtful; see the notes after them."], "reacting_bonds": {"site_and_mechanism": "the As adatom takes a top Si atom's place, and pushes it out onto the surface"}, "outcome": "Three saddles were found on the path.", "values": [{"quantity": "barrier", "definition": "The energy of saddle 2 less that of the surface before the step. It's the path's largest rise from a minimum to a later saddle.", "eV": {"r²SCAN+rVV10": 1.16, "HSE06-D3(BJ)": 1.12, "rev-vdW-DF2": 1.11, "RPBE": 1.18}, "agreement": "The slab's 3 methods with dispersion span 0.05 eV, or 4% of r²SCAN+rVV10's value.", "zero_point_term_to_add_eV": {"r²SCAN+rVV10": -0.02}}, {"quantity": "reverse barrier", "definition": "The energy of saddle 2 less that of the path's end. It's the largest such rise on the way back from the path's end.", "eV": {"r²SCAN+rVV10": 1.49, "HSE06-D3(BJ)": 1.41, "rev-vdW-DF2": 1.33, "RPBE": 1.36}, "agreement": "The slab's 3 methods with dispersion span 0.16 eV, or 11% of r²SCAN+rVV10's value.", "zero_point_term_to_add_eV": {"r²SCAN+rVV10": -0.03}}, {"quantity": "reaction energy", "definition": "The energy of the path's end less that of the surface before the step. It's negative where the step releases energy. The product is the minimum in which this path ends, and may not be the lowest.", "eV": {"r²SCAN+rVV10": -0.33, "HSE06-D3(BJ)": -0.29, "rev-vdW-DF2": -0.22, "RPBE": -0.18}, "agreement": "The slab's 3 methods with dispersion agree on the sign, and span 0.11 eV, or 33% of r²SCAN+rVV10's value. RPBE, without dispersion, has the same sign as r²SCAN+rVV10.", "zero_point_term_to_add_eV": {"r²SCAN+rVV10": 0.0}}], "rate_constants": {"about": "log₁₀ of rates in s⁻¹ over one saddle at one site, by harmonic transition-state theory. Each takes its method's energies, and r²SCAN+rVV10's quantum vibrations of the atoms that the zero-point terms cover, with those under 50 cm⁻¹ raised to that. The spread is that of the methods with dispersion. It isn't the whole error, since tunnelling, other paths, anharmonic motion and the other atoms' entropy are left out. None is given where a barrier is too low for the theory, or from a molecule that the method binds by under 3kT. They haven't been checked against measurements, and aren't rates of growth or etching.", "tables": [{"of": "From the surface before the step over saddle 2.", "rates": [{"celsius": 400, "log10_per_second": {"r²SCAN+rVV10": 4.5, "HSE06-D3(BJ)": 4.8, "rev-vdW-DF2": 4.8, "RPBE": 4.3}, "spread_in_decades": 0.3}, {"celsius": 600, "log10_per_second": {"r²SCAN+rVV10": 6.5, "HSE06-D3(BJ)": 6.7, "rev-vdW-DF2": 6.7, "RPBE": 6.4}, "spread_in_decades": 0.2}, {"celsius": 800, "log10_per_second": {"r²SCAN+rVV10": 7.7, "HSE06-D3(BJ)": 7.9, "rev-vdW-DF2": 7.9, "RPBE": 7.6}, "spread_in_decades": 0.2}, {"celsius": 1000, "log10_per_second": {"r²SCAN+rVV10": 8.6, "HSE06-D3(BJ)": 8.7, "rev-vdW-DF2": 8.7, "RPBE": 8.5}, "spread_in_decades": 0.1}]}, {"of": "Backwards from the path's end over saddle 2. ", "rates": [{"celsius": 400, "log10_per_second": {"r²SCAN+rVV10": 2.2, "HSE06-D3(BJ)": 2.8, "rev-vdW-DF2": 3.4, "RPBE": 3.2}, "spread_in_decades": 1.2}, {"celsius": 600, "log10_per_second": {"r²SCAN+rVV10": 4.8, "HSE06-D3(BJ)": 5.2, "rev-vdW-DF2": 5.7, "RPBE": 5.5}, "spread_in_decades": 0.9}, {"celsius": 800, "log10_per_second": {"r²SCAN+rVV10": 6.4, "HSE06-D3(BJ)": 6.7, "rev-vdW-DF2": 7.1, "RPBE": 7.0}, "spread_in_decades": 0.7}, {"celsius": 1000, "log10_per_second": {"r²SCAN+rVV10": 7.5, "HSE06-D3(BJ)": 7.8, "rev-vdW-DF2": 8.1, "RPBE": 8.0}, "spread_in_decades": 0.6}]}]}, "notes": ["Where two minima follow each other on the path, the saddle between them wasn't located. They can differ in conformation or in bonding.", "HSE06-D3(BJ)'s values are less sure, since the program warned of the surface before the step, saddle 1, saddle 2, saddle 3 and the path's end (dispersion reference change).", "rev-vdW-DF2's values are less sure, since the program warned of saddle 2 and the path's end (changed order, unconfirmed state).", "In rev-vdW-DF2 the atoms' moments differ much from r²SCAN+rVV10's in saddle 2.", "RPBE's values are less sure, since the program warned of saddle 2 and the path's end (changed order, unconfirmed state)."], "states": {"about": "All of these are r²SCAN+rVV10's, unless a key names another method. An atom's number is its place in the cell, and a bonded neighbour is any atom within about 1.3 times the sum of the covalent radii, which at a saddle can be a mere contact. Energies count from the surface before the step, with any arriving gas far away. An imaginary wavenumber is from DFT's curvature along a direction that the optimiser's model gave, so its size is a lower limit. Bader's charges are left out where their basins were doubtful, and on a slab with covalent bonds between like atoms, where their signs can mislead. Löwdin's are on another scale, and are too positive by the electrons that their orbitals miss, as their mean shows. Atoms' moments are Hirshfeld's. A slab's gap and edges are those of the whole thin slab at its k-points, surface states and underside included, so they aren't the material's own. Those points omit Γ, so they can overstate even the slab's gap, and serve only to compare states. The dipole is the whole cell's, and is positive where its positive end is on top.", "in_order": [{"state": "the surface before the step", "is": "a minimum", "energy_eV": 0.0, "bonded_neighbours_Å": {"Si15": "Si16 2.36, Si31 2.41, Si27 2.41, As145 2.41", "As145": "Si27 2.39, Si15 2.41, Si11 2.42"}, "loewdin_charges_e": {"Si15": 0.16, "As145": -0.04, "mean of all atoms": 0.04}, "moments_muB": {"cell": 1.0, "Si16": 0.52, "Si5": 0.43, "Si3": 0.41, "Si4": -0.38}, "gap_eV": {"r²SCAN+rVV10": 0.4, "HSE06-D3(BJ)": 0.65}, "band_edges_from_the_vacuum_eV": {"r²SCAN+rVV10": {"highest_filled": -5.04, "lowest_empty": -4.65}, "HSE06-D3(BJ)": {"highest_filled": -5.15, "lowest_empty": -4.5}}, "dipole_e_Å": -0.2}, {"state": "the path's start", "is": "a minimum", "energy_eV": 0.0}, {"state": "saddle 1", "is": "a saddle", "energy_eV": 1.06, "imaginary_wavenumber_per_cm": 69, "bonded_neighbours_Å": {"Si15": "As145 2.24, Si16 2.28, Si31 2.41", "As145": "Si15 2.24, Si27 2.38"}, "loewdin_charges_e": {"Si15": 0.27, "As145": -0.08, "mean of all atoms": 0.04}, "moments_muB": {"cell": 1.0, "Si5": 0.43, "Si11": 0.38, "Si6": -0.33, "As145": 0.2}, "gap_eV": {"r²SCAN+rVV10": 0.38, "HSE06-D3(BJ)": 0.59}, "dipole_e_Å": -0.26, "other_bonds_since_the_reactants": "Si11–As145 and Si15–Si27 parted"}, {"state": "intermediate 1", "is": "a minimum", "energy_eV": 0.8, "other_bonds_since_the_reactants": "Si15–Si32 and Si31–As145 formed, and Si11–As145 and Si15–Si27 parted"}, {"state": "intermediate 2", "is": "a minimum", "energy_eV": 0.95, "other_bonds_since_the_reactants": "Si31–As145 formed, and Si11–As145, Si15–Si27 and Si15–Si31 parted"}, {"state": "saddle 2", "is": "a saddle", "energy_eV": 1.16, "imaginary_wavenumber_per_cm": 108, "bonded_neighbours_Å": {"Si15": "Si16 2.30, As145 2.51", "As145": "Si31 2.39, Si27 2.45, Si15 2.51"}, "loewdin_charges_e": {"Si15": 0.09, "As145": -0.08, "mean of all atoms": 0.04}, "moments_muB": {"cell": 1.0, "Si3": 0.51, "Si5": -0.43, "Si11": 0.43, "Si12": -0.41}, "gap_eV": {"r²SCAN+rVV10": 0.26, "HSE06-D3(BJ)": 0.5}, "dipole_e_Å": -0.17, "other_bonds_since_the_reactants": "Si31–As145 formed, and Si11–As145, Si15–Si27 and Si15–Si31 parted"}, {"state": "intermediate 3", "is": "a minimum", "energy_eV": 0.21, "other_bonds_since_the_reactants": "Si3–Si15, Si4–Si15, Si16–As145 and Si31–As145 formed, and Si11–As145, Si15–Si27, Si15–Si31 and Si15–As145 parted"}, {"state": "saddle 3", "is": "a saddle", "energy_eV": 0.44, "imaginary_wavenumber_per_cm": 162, "bonded_neighbours_Å": {"Si15": "Si4 2.33, Si16 2.36, Si32 2.65", "As145": "Si27 2.43, Si16 2.43, Si31 2.44"}, "loewdin_charges_e": {"Si15": 0.12, "As145": -0.1, "mean of all atoms": 0.04}, "moments_muB": {"cell": 1.0, "Si5": 0.43, "Si11": 0.37, "Si12": -0.32, "Si6": -0.32}, "gap_eV": {"r²SCAN+rVV10": 0.21, "HSE06-D3(BJ)": 0.44}, "dipole_e_Å": -0.22, "other_bonds_since_the_reactants": "Si4–Si15, Si15–Si32, Si16–As145 and Si31–As145 formed, and Si11–As145, Si15–Si27, Si15–Si31 and Si15–As145 parted"}, {"state": "the path's end", "is": "a minimum", "energy_eV": -0.33, "bonded_neighbours_Å": {"Si15": "Si16 2.36, Si4 2.37, Si32 2.41", "As145": "Si31 2.42, Si27 2.43, Si16 2.45"}, "loewdin_charges_e": {"Si15": -0.02, "As145": -0.11, "mean of all atoms": 0.04}, "moments_muB": {"cell": 1.0, "Si3": 0.55, "Si5": 0.43, "Si8": 0.4, "Si12": -0.37}, "gap_eV": {"r²SCAN+rVV10": 0.42, "HSE06-D3(BJ)": 0.66}, "dipole_e_Å": -0.17, "other_bonds_since_the_reactants": "Si4–Si15, Si15–Si32, Si16–As145 and Si31–As145 formed, and Si11–As145, Si15–Si27, Si15–Si31 and Si15–As145 parted"}]}, "structures": {"about": "Positions in Å of the reacting groups and the atoms that hold them, with the vacuum along +z. The slab is periodic in its plane, so two bonded atoms may be printed a cell apart. The minima and saddles are r²SCAN+rVV10's.", "the path's start": "Si4 10.90 15.76 14.32; Si11 8.86 8.08 14.64; Si15 9.00 11.73 14.63; Si16 11.33 11.85 15.07; Si27 7.93 9.88 13.33; Si31 8.07 13.79 13.70; Si32 11.79 13.71 13.63; As145 7.78 9.94 15.72", "saddle 1": "Si4 10.87 15.82 14.32; Si11 8.72 7.86 14.71; Si15 9.38 12.40 14.86; Si16 11.61 11.96 15.10; Si27 7.93 9.77 13.58; Si31 8.14 14.07 13.65; Si32 11.84 13.80 13.58; As145 7.33 11.52 15.08", "saddle 2": "Si4 11.02 15.63 14.84; Si11 8.75 7.98 14.61; Si15 10.06 13.06 16.25; Si16 11.36 11.94 14.72; Si27 8.07 10.03 13.62; Si31 7.98 13.82 13.54; Si32 11.82 13.85 13.50; As145 8.11 11.99 15.08", "saddle 3": "Si4 11.00 15.85 14.51; Si11 8.74 7.95 14.62; Si15 10.98 14.03 15.96; Si16 10.88 12.02 14.72; Si27 8.03 9.95 13.57; Si31 8.04 13.86 13.57; Si32 11.70 13.88 13.42; As145 8.47 11.90 14.95", "the path's end": "Si4 11.01 15.63 14.80; Si11 8.74 7.97 14.58; Si15 12.20 13.81 15.75; Si16 10.93 12.08 14.79; Si27 8.04 9.99 13.58; Si31 8.01 13.79 13.54; Si32 11.83 13.85 13.37; As145 8.50 11.91 14.99"}, "notes_on_the_results": {"doubts": ["In at least one state a bare dimer is flat, with opposed spins, where the clean face's are buckled. ", "The program warned of the electronic state or energy of the path's start (changed order).", "The program warned of the electronic state or energy of saddle 1 (unconfirmed state).", "The single point of saddle 2 has a force of 0.10 eV/Å, where the run that made its structure had 0.03.", "The program warned of the electronic state or energy of saddle 2 (changed order).", "The single point of the path's end has a force of 0.08 eV/Å, where the run that made its structure had 0.01.", "The program warned of the electronic state or energy of the path's end (changed order, unconfirmed state)."]}, "run_times": ["relaxations with the learned potential PET-MAD and D3(BJ), 5 runs (145 atoms): 70 to 156 s each on 8 vCPUs (AMD EPYC, Intel Xeon).", "r²SCAN+rVV10 relaxation in our DFT code, with the learned potential PET-MAD choosing the steps, 5 runs (145 atoms): 474 to 1,187 s each on 16 vCPUs (AMD EPYC).", "r²SCAN+rVV10 single point in our DFT code, with a search for lower electronic states, 13 runs (145 atoms): 236 to 722 s each on 16 vCPUs (AMD EPYC).", "search for the step's paths with the learned potential PET-MAD and D3(BJ) (145 atoms): 7,692 s on 16 vCPUs (AMD EPYC).", "r²SCAN+rVV10 search for saddles and their ends in our DFT code, with the learned potential PET-MAD choosing the steps (145 atoms): 15,672 s on 16 vCPUs (AMD EPYC).", "rev-vdW-DF2 single point in our DFT code, with a search for lower electronic states (145 atoms): 418 s on 16 vCPUs (AMD EPYC).", "RPBE single point in our DFT code, with a search for lower electronic states (145 atoms): 500 s on 16 vCPUs (AMD EPYC).", "HSE06-D3(BJ) single point in our DFT code, with a search for lower electronic states (145 atoms): 28 s on one H200.", "rev-vdW-DF2 single points on 4 structures in our DFT code, with a search for lower electronic states (145 atoms): 2,034 s on 16 vCPUs (AMD EPYC).", "RPBE single points on 4 structures in our DFT code, with a search for lower electronic states (145 atoms): 1,289 s on 16 vCPUs (AMD EPYC).", "HSE06-D3(BJ) single points on 4 structures in our DFT code, with a search for lower electronic states (145 atoms): 132 s on one H200.", "r²SCAN+rVV10 force constants by finite differences in our DFT code, 5 runs (145 atoms): 1,310 to 3,359 s each on 16 vCPUs (AMD EPYC)."]}